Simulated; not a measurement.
{"reaction": "[MoO₂(C₃H₃O₄)₂(H₂O)] ⇌ [MoO₂(C₃H₂O₄)(C₃H₃O₄)(H₂O)]⁻ + H⁺", "what": "Loss of a proton from Mo(VI) with 2 × malonate, at a net charge of 0", "ligand": {"name": "malonate", "as_a_neutral_molecule": "C₃H₄O₄", "SMILES_without_its_movable_protons,_and_with_its_donors_numbered": "[O-:1]C(=[O:2])CC([O-:3])=[O:4]"}, "about": "An equilibrium in water at 25 °C and infinite dilution, of the sort that decides what wet etches, cleans and polishes dissolve and keep in solution. A complex here has one central atom, and is given in its lowest form found, with whatever number of bound waters that has. Ions and ligands are crossed to fill series, so many of these species would really precipitate, polymerise or react further, or form too slowly to be seen, and none of that is considered.", "series": ["Loss of a proton from M(VI) with 2 × malonate, at a net charge of 0", "Loss of a proton from Mo(VI) with 2 × L, at a net charge of 0", "Loss of a proton from Mo(VI) with n × malonate, at a net charge of 0", "Loss of a proton from Mo(VI) with 2 × malonate, at a net charge of q"], "method": {"solvent": "There are two models of the water, both inside a continuum. The fuller one gives each solute 12 explicit outer waters, beyond any that are bound to its centre. The other has no outer waters. The continuum has no hydrogen bonds, and hydrates small or highly charged ions too weakly, so without outer waters a reaction that neutralises charge is often too favourable by many powers of ten.", "structures": "The learned potential OrbMol-v2, with a cheap continuum and corrections from DFT, searched the number of bound waters, the donors, the protons' places, the shape and the conformation. The lowest forms were then relaxed in B3LYP-D4 by PySCF, in C-PCM water with SMD's radii, with def2-SVP on H to F, def2-TZVP on heavier atoms (less the main groups' f functions), and diffuse functions on N, chalcogens and halogens. They were ranked by their free energy in ωB97M-V, the main method, less 8 kJ/mol for each bound water, which is our estimate of its gain from outer waters. The lowest was given outer waters, as were any close second and any likely form with one or two more bound waters, which may last only among outer ones. The lowest of those was then taken, by that method and the potential's vibrations, or by DFT's own where those were in doubt. It's used in every method. The model with no outer waters uses the form from which that cluster was begun, which needn't be its own lowest. Except under its clusters, a species is described below as it is with no outer waters.", "outer_waters": "The learned potential searched about 250 arrangements of the outer waters on that form, and B3LYP-D4 relaxed the whole of the likeliest cluster in which the solute keeps its protons and ligands. Its vibrations are from one-sided differences of DFT's forces, less the potential's estimate of their anharmonic error. A solute X has the chemical potential of X(H₂O)₁₂, less that of (H₂O)₁₂ at a twelfth of the liquid's concentration. One minimum so stands for the liquid's many arrangements. Bound waters may come off as it relaxes, which leaves more than 12 outer ones, and those further ones are subtracted at water's own chemical potential. The solute's conformation isn't searched again among the waters, so it may keep an inner hydrogen bond that they would really open. A free ligand, or an ion with only water's ligands, usually has the mean of two or three independent searches. Any CCSD(T) value with outer waters is ωB97M-V's, plus what CCSD(T) changes in the reaction without them, in which each proton is for this counted as H₃O⁺ less H₂O. There is none if a species has another form among the waters.", "free_energies": "All methods share the terms for nuclear motion: a rigid rotor with B3LYP-D4's unscaled harmonic vibrations, from differences of its forces, with Grimme's free-rotor entropy for modes under about 100 cm⁻¹. Small imaginary wavenumbers, which waters' nearly free turns often give, count as real. The terms include the spin's multiplicity and the symmetry number, which for a complex and its clusters is that of its donors on the nearest ideal polyhedron, halved if it's chiral and its ligand isn't. A linear complex has the whole molecule's, if that is larger. Other forms, conformers and orbital degeneracy aren't counted. Solutes are at 1 mol/L, and water is the pure liquid.", "stand_ins": "So it searched again, with a closed-shell element standing in for the centre, for the outer waters of [MoO₂(C₃H₃O₄)₂(H₂O)], and for the forms and outer waters of [MoO₂(C₃H₂O₄)(C₃H₃O₄)(H₂O)]⁻. DFT relaxed both results with the real element, and the second was taken if it was clearly lower or a new form.", "energies": "Final energies are single points by PySCF, in the def2-TZVPD basis with density fitting, in SMD's continuum of water at 25 °C, with SMD18's radii for Br and I and at least 2 Å for each metal. Elements past Kr have def2's scalar-relativistic core potentials, and there is no other relativity, no spin–orbit coupling and no counterpoise correction. The second continuum is C-PCM, with 1.2 times the van der Waals radii (1.32 Å for H, and at least 2.4 Å for metals) and no surface tensions. The values in a vacuum are on the same structures. There most ions with two or more negative charges don't bind their last electrons, which only the basis holds in.", "water": "With outer waters, a water molecule's chemical potential is the step from (H₂O)₁₂ to (H₂O)₁₃, by the means of about 16 searches of each. Without them, it's that of one molecule in the continuum, at 55.34 mol/L.", "protons": "With outer waters, the proton's chemical potential is calculated, as the step from (H₂O)₁₂ to H⁺(H₂O)₁₂. Without them it isn't calculated: its hydration free energy is −1112.5 kJ/mol, which Tissandier and colleagues derived from measurements (as given by Kelly, Cramer and Truhlar, J. Phys. Chem. B 111, 408).", "properties": "Charges, spins and Wiberg's bond orders are of ωB97M-V's orbitals in SMD, in intrinsic atomic orbitals that are built on the free atoms' Hartree–Fock orbitals. The frontier levels are that calculation's too, where the lowest empty one is often a diffuse state, and the dipole is about the centre of mass.", "tests": "Of 464 species that were searched again with twice the starts, 13 came out over 14 kJ/mol lower with outer waters, which is 2.5 powers of ten in a constant, and 13 as much higher. The largest fall was 25 kJ/mol. Of 925 searches of outer waters on ions that had several, 1 ended over 25 kJ/mol above their middle one, or the lower of two. Such a stray is left out, but wouldn't be noticed in a complex with a ligand, which nearly always has only one. In 189 reactions with no outer waters, ωB97M-V/def2-QZVPPD was 2.9 kJ/mol from the main method on average (4.2% of their free energies' mean size). In 189 reactions with no outer waters, ωB97M-V by Psi4 was 0.9 kJ/mol from the main method on average (1.3% of their free energies' mean size).", "runs": "The runs below include those on rival forms, whose warnings needn't apply to the forms that are used."}, "doubts": ["Some of these results are doubtful; see the notes after them."], "results": [{"model": "with 12 outer waters", "equation": "[MoO₂(C₃H₃O₄)₂(H₂O)] ⇌ [MoO₂(C₃H₂O₄)(C₃H₃O₄)(H₂O)]⁻ + H⁺", "known_error": "Against 183 pKa values of complexes and oxoacids that were measured, or follow from measured constants, ωB97M-V's values with 12 outer waters were 1.6 powers of ten off on average (26% of their mean size), with a mean error of −0.3. The other methods' average misses were: PBE0-D3(BJ) 2.2, r²SCAN-D4 2.6, CCSD(T) 2.1 (on 81). Between like-charged cases that differ only in the ion or the ligand, the 1548 changes were off by 55% of their measured mean size, and 90% of the 1221 of a power of ten or more had the right sign. Within one oxidation state, the 563 changes were off by 80% of their measured mean size, and 85% of the 362 of a power of ten or more had the right sign. The check of ωB97M-V, whose marks were 2 powers of ten, 50% and 85%, was missed. For the 50 with this case's charges, the mean error was −1.0, with a standard deviation of 2.2. For the 2 with this ion, the mean error was −1.9. Too few have this ligand to give an error for those.", "scatter": "Independent searches of one solute's outer waters scatter by about 6 kJ/mol, which here is a standard deviation of about 1.4 in the value.", "pKa": {"ωB97M-V": 3.4, "PBE0-D3(BJ)": 1.5, "r²SCAN-D4": 2.4}, "agreement": "The 3 methods agree in sign, and span 1.9, or 56% of ωB97M-V's value. They share the structures and the model of the water, whose errors aren't in that spread."}, {"model": "with no outer waters", "equation": "[MoO₂(C₃H₃O₄)₂(H₂O)] ⇌ [MoO₂(C₃H₂O₄)(C₃H₃O₄)(H₂O)]⁻ + H⁺", "known_error": "Against 184 pKa values of complexes and oxoacids that were measured, or follow from measured constants, ωB97M-V's values with no outer waters were 3.7 powers of ten off on average (61% of their mean size), with a mean error of −1.6. The other methods' average misses were: PBE0-D3(BJ) 3.7, r²SCAN-D4 3.6, LC-ωPBE-D3(BJ) 3.8, CCSD(T) 4.3 (on 98). Between like-charged cases that differ only in the ion or the ligand, the 1583 changes were off by 91% of their measured mean size, and 87% of the 1256 of a power of ten or more had the right sign. Within one oxidation state, the 564 changes were off by 118% of their measured mean size, and 85% of the 363 of a power of ten or more had the right sign. The check of ωB97M-V, whose marks were 2 powers of ten, 50% and 85%, was missed. For the 51 with this case's charges, the mean error was −1.4, with a standard deviation of 3.9. For the 2 with this ion, the mean error was −0.7. Too few have this ligand to give an error for those.", "pKa": {"ωB97M-V": -4.3, "PBE0-D3(BJ)": -3.1, "r²SCAN-D4": -4.3, "LC-ωPBE-D3(BJ)": -2.4}, "agreement": "The 4 methods agree in sign, and span 1.9, or 44% of ωB97M-V's value. They share the structures and the model of the water, whose errors aren't in that spread.", "in_another_continuum": {"ωB97M-V in C-PCM": -6.0}}], "free_energy's_parts_kJ_per_mol": {"ωB97M-V energy in a vacuum": 1236.7, "ωB97M-V SMD solvation": -94.0, "the protons' cited hydration": -1112.5, "B3LYP-D4 nuclear motion, with spin and symmetry": -54.9, "total with no outer waters": -24.8, "ωB97M-V change to the model with outer waters": 44.1, "total with 12 outer waters": 19.4}, "species": [{"species": "[MoO₂(C₃H₃O₄)₂(H₂O)]", "spin": "singlet", "coordination_number": 6, "shape": "distorted octahedral", "opposite_each_other": ["H₂O and O", "O and carboxyl O of C₃H₃O₄", "carboxyl O of C₃H₃O₄ and carboxyl O of C₃H₃O₄"], "bonds_to_the_centre": [{"donor": "carboxyl O of C₃H₃O₄", "B3LYP-D4_lengths_Å": [1.968, 1.988, 2.323], "ωB97M-V_bond_orders": [0.57, 0.55, 0.19]}, {"donor": "O", "B3LYP-D4_lengths_Å": [1.693, 1.693], "ωB97M-V_bond_orders": [1.81, 1.82]}, {"donor": "H₂O", "B3LYP-D4_lengths_Å": [2.291], "ωB97M-V_bond_orders": [0.22]}], "ωB97M-V_charges_e": {"Mo": 1.87, "C₃H₃O₄, on average": -0.44, "H₂O": 0.09, "O, on average": -0.54}, "the_ligands'_movable_protons_are_on": {"carboxyl O": 2}, "most_positive_proton": {"on": "O", "ωB97M-V_charge_e": 0.444, "B3LYP-D4_bond_length_Å": 0.979}, "ωB97M-V_levels_eV": {"highest filled": -10.858, "lowest empty": -0.598}, "ωB97M-V_dipole_D": 13.62, "ωB97M-V_SMD_solvation_energy_kJ_per_mol": -148.8, "B3LYP-D4_zero_point_energy_kJ_per_mol": 433.6, "symmetry_number": 0.5, "searched": {"relaxations by the learned potential": 924, "constitutions ranked by DFT": 88, "forms that DFT began to relax": 21}, "other_forms": [{"form": "[MoO₂(C₃H₃O₄)(C₃H₄O₄)(OH)]", "spin": "singlet", "shape": "octahedral", "donors": {"carboxyl O of C₃H₄O₄": 1, "carboxyl O of C₃H₃O₄": 2, "O": 2, "OH": 1}, "the_ligands'_movable_protons_are_on": {"carboxyl O": 3}, "free_energy_above_it_with_no_outer_waters_kJ_per_mol": {"ωB97M-V": -3.2, "PBE0-D3(BJ)": -5.1, "r²SCAN-D4": -4.5, "LC-ωPBE-D3(BJ)": -4.2}}, {"form": "[MoO₂(C₃H₃O₄)₂]", "spin": "singlet", "shape": "octahedral", "donors": {"carboxyl O of C₃H₃O₄": 4, "O": 2}, "the_ligands'_movable_protons_are_on": {"carboxyl O": 2}, "free_energy_above_it_with_no_outer_waters_kJ_per_mol": {"ωB97M-V": -4.8, "PBE0-D3(BJ)": -7.1, "r²SCAN-D4": -5.6, "LC-ωPBE-D3(BJ)": -8.8}}], "B3LYP-D4_harmonic_wavenumbers_cm⁻¹": "21 38 48 55 64 71 85 104 136 149 162 178 197 215 227 242 259 279 298 311 332 370 395 405 411 441 513 522 526 590 592 623 651 664 671 680 766 777 842 918 936 944 963 964 976 980 1003 1164 1172 1179 1213 1269 1286 1300 1312 1369 1382 1402 1458 1595 1700 1712 1716 1735 3040 3059 3160 3174 3366 3666 3683 3790", "B3LYP-D4_atoms_Å": "Mo 0.000 0.000 0.000; O -3.735 0.069 4.614; C -2.934 0.038 3.555; O -2.479 -1.006 3.116; C -2.705 1.423 2.992; C -1.418 1.571 2.206; O -1.393 0.836 1.110; O -0.518 2.316 2.548; H -2.739 2.158 3.805; H -3.553 1.624 2.315; O 1.252 -1.501 -0.362; C 2.375 -1.986 0.118; O 2.944 -2.920 -0.421; C 2.973 -1.314 1.346; C 1.978 -0.880 2.380; O 0.879 -0.394 2.114; O 2.380 -1.035 3.618; H 3.465 -0.389 0.989; H 3.742 -1.956 1.787; O -1.193 -1.766 0.840; O 1.092 1.287 -0.128; O -0.822 -0.023 -1.480; H -3.903 -0.839 4.933; H -0.692 -2.575 1.031; H -1.659 -1.512 1.676; H 1.707 -0.698 4.243", "forms_compared_with_outer_waters": {"about": "Each is from its own search, and as DFT left it. Their free energies are by ωB97M-V and the learned potential's vibrations, and are unsure by about 10 kJ/mol. ", "forms": [{"form": "[MoO₂(C₃H₃O₄)₂(H₂O)]", "spin": "singlet", "shape": "octahedral", "donors": {"carboxyl O of C₃H₃O₄": 3, "H₂O": 1, "O": 2}, "the_ligands'_movable_protons_are_on": {"carboxyl O": 2}, "free_energy_kJ_per_mol": 0}, {"form": "[MoO₂(C₃H₃O₄)(C₃H₄O₄)(OH)]", "spin": "singlet", "shape": "octahedral", "donors": {"carboxyl O of C₃H₄O₄": 1, "carboxyl O of C₃H₃O₄": 2, "O": 2, "OH": 1}, "the_ligands'_movable_protons_are_on": {"carboxyl O": 3}, "free_energy_kJ_per_mol": 1}]}, "its_clusters_with_outer_waters": [{"hydrogen_bonds_given_to_the_outer_waters": 3, "hydrogen_bonds_taken_from_them": 5, "ωB97M-V_charge_on_them_e": 0.2, "B3LYP-D4_bonds_to_the_centre_Å": {"carboxyl O of C₃H₃O₄": [1.988, 1.99, 2.239], "O": [1.695, 1.697], "H₂O": [2.257]}, "ωB97M-V_chemical_potential_less_that_with_no_outer_waters_kJ_per_mol": -36.8}], "the_first_cluster's_B3LYP-D4_atoms_Å": "Mo 0.000 0.000 0.000; O -1.586 -0.350 5.631; C -1.449 -0.416 4.332; O -0.858 -1.323 3.749; C -2.131 0.738 3.615; C -1.330 1.243 2.434; O -1.343 0.444 1.399; O -0.729 2.313 2.466; H -2.319 1.553 4.322; H -3.096 0.350 3.250; O 1.627 -0.930 -0.661; C 2.742 -1.447 -0.218; O 3.556 -1.939 -0.993; C 2.992 -1.499 1.274; C 2.349 -0.452 2.132; O 1.314 0.150 1.807; O 2.916 -0.252 3.275; H 4.071 -1.535 1.464; H 2.578 -2.465 1.620; O -0.340 -1.954 1.077; O 0.440 1.582 -0.422; O -1.054 -0.493 -1.235; H -1.140 -1.119 6.131; H 0.203 -2.788 0.939; H -0.493 -1.826 2.039; H 2.301 0.312 3.960; O 0.871 -4.265 0.711; H 1.801 -4.385 0.414; H 0.804 -4.747 1.571; O 1.483 0.807 4.955; H 1.132 1.729 5.030; H 1.646 0.412 5.847; O 0.331 3.257 4.870; H -0.182 3.030 4.064; H -0.332 3.396 5.563; O 0.564 -5.500 3.149; H 1.279 -6.113 3.377; H 0.642 -4.758 3.800; O 3.242 -2.330 5.187; H 3.378 -1.715 4.441; H 4.026 -2.899 5.212; O 2.041 -0.693 7.156; H 1.203 -1.179 7.297; H 2.570 -1.300 6.594; O 0.698 -3.358 4.845; H 1.628 -3.038 4.920; H 0.209 -2.638 4.387; O -0.373 -2.182 7.023; H 0.001 -2.814 6.356; H -0.898 -2.705 7.648; O 1.914 3.276 1.873; H 2.143 3.473 2.794; H 1.035 2.853 1.928; O 3.493 -4.695 -0.213; H 3.749 -3.803 -0.518; H 4.108 -4.893 0.509; O 3.255 1.426 -2.082; H 2.562 0.750 -2.106; H 3.442 1.536 -1.119; O 3.802 1.698 0.619; H 3.133 2.258 1.083; H 4.648 2.145 0.767"}, {"species": "[MoO₂(C₃H₂O₄)(C₃H₃O₄)(H₂O)]⁻", "spin": "singlet", "coordination_number": 6, "shape": "distorted octahedral", "opposite_each_other": ["H₂O and O", "O and carboxyl O of C₃H₂O₄", "carboxyl O of C₃H₂O₄ and carboxyl O of C₃H₃O₄"], "bonds_to_the_centre": [{"donor": "carboxyl O of C₃H₂O₄", "B3LYP-D4_lengths_Å": [1.983, 2.097], "ωB97M-V_bond_orders": [0.57, 0.38]}, {"donor": "carboxyl O of C₃H₃O₄", "B3LYP-D4_lengths_Å": [2.03], "ωB97M-V_bond_orders": [0.48]}, {"donor": "O", "B3LYP-D4_lengths_Å": [1.696, 1.706], "ωB97M-V_bond_orders": [1.8, 1.75]}, {"donor": "H₂O", "B3LYP-D4_lengths_Å": [2.385], "ωB97M-V_bond_orders": [0.17]}], "ωB97M-V_charges_e": {"Mo": 1.87, "C₃H₂O₄": -1.24, "C₃H₃O₄": -0.55, "O, on average": -0.57, "H₂O": 0.06}, "the_ligands'_movable_protons_are_on": {"carboxyl O": 1}, "most_positive_proton": {"on": "O", "ωB97M-V_charge_e": 0.425, "B3LYP-D4_bond_length_Å": 0.97}, "ωB97M-V_levels_eV": {"highest filled": -10.246, "lowest empty": -0.531}, "ωB97M-V_dipole_D": 7.1, "ωB97M-V_SMD_solvation_energy_kJ_per_mol": -242.8, "B3LYP-D4_zero_point_energy_kJ_per_mol": 398.4, "symmetry_number": 0.5, "searched": {"relaxations by the learned potential": 616, "constitutions ranked by DFT": 64, "forms that DFT began to relax": 18}, "other_forms": [{"form": "[MoO₂(C₃H₃O₄)₂(OH)]⁻", "spin": "singlet", "shape": "octahedral", "donors": {"carboxyl O of C₃H₃O₄": 3, "OH": 1, "O": 2}, "the_ligands'_movable_protons_are_on": {"carboxyl O": 2}, "free_energy_above_it_with_no_outer_waters_kJ_per_mol": {"ωB97M-V": -1.3, "PBE0-D3(BJ)": -1.7, "r²SCAN-D4": -3.1, "LC-ωPBE-D3(BJ)": -1.0}}, {"form": "[MoO₂(C₃H₂O₄)(C₃H₃O₄)]⁻", "spin": "singlet", "shape": "octahedral", "donors": {"carboxyl O of C₃H₂O₄": 2, "carboxyl O of C₃H₃O₄": 2, "O": 2}, "the_ligands'_movable_protons_are_on": {"carboxyl O": 1}, "free_energy_above_it_with_no_outer_waters_kJ_per_mol": {"ωB97M-V": -5.5, "PBE0-D3(BJ)": -2.0, "r²SCAN-D4": -1.0, "LC-ωPBE-D3(BJ)": -6.8}}], "B3LYP-D4_atoms_Å": "Mo 0.000 0.000 0.000; O -0.747 1.847 -0.653; C -1.221 2.911 -0.086; O -1.575 3.900 -0.729; C -1.307 2.919 1.432; C -1.586 1.595 2.107; O -0.960 0.530 1.652; O -2.329 1.512 3.076; H -2.046 3.659 1.760; H -0.317 3.249 1.794; O 3.555 1.308 -5.580; C 3.153 1.604 -4.468; O 3.548 2.721 -3.879; C 2.172 0.709 -3.727; C 1.815 1.067 -2.300; O 1.096 0.181 -1.699; O 2.187 2.132 -1.781; H 2.552 -0.324 -3.756; H 1.234 0.695 -4.309; O 1.046 -1.085 0.799; O -1.195 -0.981 -0.699; O 1.566 1.620 0.781; H 3.126 2.773 -2.971; H 1.926 2.046 -0.033; H 2.327 1.206 1.218", "forms_compared_with_outer_waters": {"about": "Each is from its own search, and as DFT left it. Their free energies are by ωB97M-V and the learned potential's vibrations, and are unsure by about 10 kJ/mol. ", "forms": [{"form": "[MoO₂(C₃H₂O₄)(C₃H₃O₄)(H₂O)]⁻", "spin": "singlet", "shape": "octahedral", "donors": {"carboxyl O of C₃H₂O₄": 2, "carboxyl O of C₃H₃O₄": 1, "O": 2, "H₂O": 1}, "the_ligands'_movable_protons_are_on": {"carboxyl O": 1}, "free_energy_kJ_per_mol": 0}, {"form": "[MoO₂(C₃H₃O₄)₂(OH)]⁻", "spin": "singlet", "shape": "octahedral", "donors": {"carboxyl O of C₃H₃O₄": 3, "OH": 1, "O": 2}, "the_ligands'_movable_protons_are_on": {"carboxyl O": 2}, "free_energy_kJ_per_mol": 5}]}, "its_clusters_with_outer_waters": [{"hydrogen_bonds_given_to_the_outer_waters": 1, "hydrogen_bonds_taken_from_them": 7, "ωB97M-V_charge_on_them_e": -0.26, "B3LYP-D4_bonds_to_the_centre_Å": {"carboxyl O of C₃H₂O₄": [1.98, 2.106], "carboxyl O of C₃H₃O₄": [2.004], "O": [1.699, 1.714], "H₂O": [2.31]}, "ωB97M-V_chemical_potential_less_that_with_no_outer_waters_kJ_per_mol": 0.3}], "the_first_cluster's_B3LYP-D4_atoms_Å": "Mo 0.000 0.000 0.000; O -0.493 1.784 -1.004; C -1.005 2.897 -0.625; O -0.860 3.941 -1.285; C -1.803 2.947 0.662; C -2.244 1.650 1.299; O -1.515 0.574 1.139; O -3.247 1.616 2.008; H -2.681 3.590 0.519; H -1.166 3.456 1.408; O 4.570 1.940 -4.307; C 4.262 1.831 -3.129; O 4.733 2.676 -2.231; C 3.371 0.703 -2.647; C 2.676 0.902 -1.322; O 1.623 0.171 -1.163; O 3.115 1.687 -0.469; H 4.020 -0.186 -2.531; H 2.639 0.456 -3.425; O 0.674 -1.075 1.153; O -0.857 -1.005 -1.069; O 1.009 1.670 1.237; H 4.304 2.482 -1.349; H 1.896 1.853 0.861; H 1.124 1.439 2.204; O 2.765 0.745 -6.100; H 2.861 1.160 -6.970; H 3.473 1.144 -5.547; O 1.305 3.578 -2.994; H 1.500 4.419 -3.433; H 0.526 3.761 -2.419; O 0.454 1.642 -4.776; H 1.252 1.303 -5.241; H 0.785 2.330 -4.151; O 3.466 -0.641 1.687; H 3.580 0.259 1.341; H 2.500 -0.779 1.659; O 4.182 -2.205 -0.521; H 5.123 -2.418 -0.431; H 3.974 -1.659 0.272; O 1.196 1.109 3.823; H 2.058 0.713 4.022; H 0.528 0.420 4.092; O 0.306 -3.004 3.149; H 0.524 -2.438 2.380; H 1.160 -3.339 3.461; O -0.582 -0.780 4.599; H -0.293 -1.610 4.155; H -1.520 -0.656 4.320; O -3.226 -0.501 3.813; H -3.294 0.233 3.159; H -3.809 -0.242 4.542; O -1.455 -0.004 -3.743; H -1.120 -0.412 -2.925; H -0.717 0.567 -4.076; O -1.840 6.398 -0.443; H -1.676 6.447 0.511; H -1.504 5.511 -0.706; O -3.492 1.404 -2.473; H -2.757 0.943 -2.943; H -3.301 1.260 -1.534"}], "notes_on_the_results": {"doubts": ["[MoO₂(C₃H₃O₄)₂(H₂O)]: Other clusters with outer waters were dropped as DFT relaxed them (in 2 attempts, a hydroxide or hydronium ion split off), so any that lasted may be untypical."]}, "run_times": ["a search by a learned potential (OrbMol-v2, with a cheap continuum), with single points by B3LYP-D4 in C-PCM water in PySCF (32 atoms): 943 s on 16 vCPUs (AMD EPYC).", "relaxation of the likeliest forms by B3LYP-D4 in C-PCM water, in PySCF, 5 runs (25 to 29 atoms): 927 to 1,606 s each on 16 vCPUs (AMD EPYC, Intel Xeon).", "a search by a learned potential (OrbMol-v2, with a cheap continuum), with single points and forces by B3LYP-D4 in C-PCM water in PySCF, 3 runs (31 to 32 atoms): 1,189 to 1,312 s each on 16 vCPUs (AMD EPYC).", "a search by a learned potential (OrbMol-v2, with a cheap continuum), with single points by B3LYP-D4 in C-PCM water in PySCF (3 atoms): 18 s on 8 vCPUs (AMD EPYC).", "relaxation of the likeliest forms by B3LYP-D4 in C-PCM water, in PySCF (3 atoms): 17 s on 4 vCPUs (AMD EPYC).", "vibrations by B3LYP-D4 in C-PCM water, in PySCF (3 atoms): 5 s on 4 vCPUs (AMD EPYC).", "def2-TZVPD single points in PySCF, in four functionals in SMD water, and in ωB97M-V also in C-PCM and a vacuum (3 atoms): 11 s on 4 vCPUs (AMD EPYC).", "def2-TZVPD single points in PySCF, in four functionals in SMD water, and in ωB97M-V also in C-PCM and a vacuum, 20 runs (22 to 29 atoms): 787 to 1,908 s each on 8 vCPUs (AMD EPYC, Intel Xeon).", "vibrations by B3LYP-D4 in C-PCM water, in PySCF, 6 runs (22 to 26 atoms): 945 to 1,811 s each on 16 vCPUs (AMD EPYC).", "a search for forms with more bound waters by a learned potential (OrbMol-v2, with a cheap continuum), with single points by B3LYP-D4 in C-PCM water in PySCF, 2 runs (28 to 29 atoms): 104 to 128 s each on 8 vCPUs (AMD EPYC, Intel Xeon).", "a search of outer waters by a learned potential (OrbMol-v2, with a cheap continuum), 4 runs (61 to 62 atoms): 928 to 1,601 s each on 32 vCPUs (AMD EPYC, Intel Xeon).", "relaxation with outer waters by B3LYP-D4 in C-PCM water, in PySCF, 8 runs (61 to 62 atoms): 1,171 to 3,364 s each on 32 vCPUs (AMD EPYC, Intel Xeon).", "a search of outer waters by a learned potential (OrbMol-v2, with a cheap continuum), with a closed-shell stand-in for the centre, 4 runs (61 to 62 atoms): 989 to 2,136 s each on 32 vCPUs (AMD EPYC, Intel Xeon).", "def2-TZVPD single points in PySCF, in three functionals in SMD water, 4 runs (61 to 62 atoms): 1,173 to 1,568 s each on 60 vCPUs (AMD EPYC, Intel Xeon).", "vibrations with outer waters by B3LYP-D4 in C-PCM water, in PySCF, 8 runs (61 to 62 atoms): 2,964 to 4,414 s each on 32 vCPUs (AMD EPYC, Intel Xeon).", "a search by a learned potential (OrbMol-v2, with a cheap continuum and a closed-shell stand-in for the centre), with single points and forces by B3LYP-D4 in C-PCM water in PySCF (31 atoms): 1,619 s on 16 vCPUs (AMD EPYC)."]}